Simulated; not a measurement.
{"reaction": "Ti(OEt)4 → Ti(OEt)3 + OEt", "what": "Loss of OEt from tetraethoxotitanium as a radical, in the gas", "ligands": {"OEt": "ethoxo"}, "about": "Each species is calculated as one uncharged molecule in vacuum, in its lowest form found, whatever its form in a real solid, liquid or vapour. Molecules are chosen to fill series, and some have never been made.", "series": ["Loss of OEt from M(OEt)4 as a radical, in the gas", "Loss of X from TiX4 as a radical, in the gas", "Loss of OEt from Ti(OEt)3Z as a radical, in the gas", "Loss of OEt from Ti(OEt)Z3 as a radical, in the gas", "Loss of OEt from Ti(OEt)ₙCp₄₋ₙ as a radical, in the gas"], "method": {"program": "The DFT code, in Gaussian basis sets, with all electrons and scalar relativity (X2C).", "structures": "Shapes, conformers and spins were searched with the learned potential OrbMol-v2. The lowest few of each spin were then relaxed in PBE0-D3(BJ), which also gave the harmonic vibrations. That used x2c-TZVPPall on C and H, and the energies' basis on other atoms.", "energies": "Single points on those structures, each with a search for lower electronic states, in x2c-TZVPPall (quadruple zeta from K on) with added diffuse functions, and with no counterpoise correction. Open shells are unrestricted, and so is a singlet where that lowers it. Each species has the spin that is lowest in ωB97M-V, which is the main method. ωB97M(2) is a double hybrid. Its second-order term can fail badly for a partly filled d shell, above all in the first row.", "CCSD(T)": "On restricted Hartree–Fock orbitals, in x2c-TZVPPall, plus MP2's change on going to x2c-QZVPPall with added diffuse functions. Hf to Hg instead have cc-pwCVTZ-PP and cc-pwCVQZ-PP, with core potentials. The valence is correlated, with any shells just under it, and the rest is frozen. It isn't extrapolated to a complete basis.", "thermal_terms": "An ideal gas at 1 bar, of rigid rotors with PBE0-D3(BJ)'s unscaled harmonic vibrations. The entropy of modes under about 100 cm⁻¹ is damped by Grimme's formula. Only one conformer counts, so entropies and free energies of floppy molecules are rough. All the methods share these terms, and the spin–orbit shift.", "charges_and_bond_orders": "Intrinsic charges and spin populations come from the DFT code's own form of intrinsic atomic orbitals, and bond orders are Wiberg–Mayer indices in similar orbitals.", "spin_orbit_coupling": "Only degenerate radicals' first-order lowering is counted, from their PBE0 orbitals, or for a free atom from the DFT code's built-in PBE atom."}, "check_against_measurements": "This reaction counts as unchecked, as the check had too few cases like it. On 30 measured transition metals' bond enthalpies (nearly all to F, Cl or methyl, and none of them to Zr or Hf), ωB97M-V is off by a mean of 18 kJ/mol (4.8%), and passes the marks that were set beforehand.", "check_of_the_search": "Of 139 random reactions that were searched again, with 2.5 times the effort and other random starts, 0 of 263 species and 2 of 32 saddles came out over 4 kJ/mol lower. The largest fall in a barrier was 41 kJ/mol (13%). The reaction enthalpies moved by a mean of 0.1 kJ/mol (0.04%). That leaves out 1 whose repeat hadn't ended.", "doubts": ["Some of these results are doubtful; see the notes after them."], "products_less_reactants": {"enthalpy_at_298_K_kJ_per_mol": {"ωB97M-V": 375.5, "PBE0-D3(BJ)": 374.8, "r²SCAN-D4": 395.2, "ωB97M(2)": 396.0, "CCSD(T)": 405.7}, "agreement": "The 5 values agree on its sign. They span 31 kJ/mol, or 8% of ωB97M-V's.", "its_parts_kJ_per_mol": {"ωB97M-V electronic energy": 390.1, "spin–orbit shift": 0.0, "PBE0-D3(BJ) zero-point energy": -16.8, "heating to 298 K": 2.2}, "PBE0-D3(BJ)_entropy_at_298_K_J_per_mol_K": 210, "ωB97M-V_Gibbs_energy_at_1_bar_kJ_per_mol": {"298 K": 313, "500 K": 267, "700 K": 221}, "D3(BJ)_dispersion's_part_of_PBE0's_value_kJ_per_mol": 20.6}, "the_broken_bond_in_PBE0-D3(BJ)": {"ligand": "OEt", "distances_Å": {"Ti–O": 1.797}, "bond_order": 0.96, "relaxed_force_constant_N_per_m": 332, "ligand's_intrinsic_charge_e": -0.38, "ligand's_Bader_charge_e": -0.58, "electronic_energy_to_part_the_unrelaxed_fragments_kJ_per_mol": 443, "their_relaxation_afterwards_kJ_per_mol": {"the rest": -49, "the ligand": -5}}, "ceilings_on_the_rate": {"method": "A rough ceiling, as no path was searched: the equilibrium constant, times the rate at which the two products would rejoin if every collision of hard spheres 5 Å across did so, and at most kT/h. A barrier to rejoining, a change of spin or the need to line up makes the real rate lower, perhaps by powers of ten. It's the forward rate alone, in the high-pressure limit, so a small molecule at a reactor's pressure can be far slower, and a surface far faster. The rates aren't checked against measurements, and an error of 10 kJ/mol changes one 8-fold at 300 °C. The methods share their entropies, whose error can be tenfold too, and isn't in the spread.", "200 °C": {"log10_of_the_rate_per_s": {"ωB97M-V": -20.4, "PBE0-D3(BJ)": -20.3, "r²SCAN-D4": -22.5, "ωB97M(2)": -22.6, "CCSD(T)": -23.7}, "spread_across_methods_in_powers_of_ten": 3.4, "in_ωB97M-V": {"set_by": "the products' parting", "ΔH_kJ_per_mol": 375, "log10_of_the_prefactor_of_exp(−ΔH/RT)_per_s": 21.0}}, "300 °C": {"log10_of_the_rate_per_s": {"ωB97M-V": -13.1, "PBE0-D3(BJ)": -13.0, "r²SCAN-D4": -14.9, "ωB97M(2)": -14.9, "CCSD(T)": -15.8}, "spread_across_methods_in_powers_of_ten": 2.8, "in_ωB97M-V": {"set_by": "the products' parting", "ΔH_kJ_per_mol": 374, "log10_of_the_prefactor_of_exp(−ΔH/RT)_per_s": 21.0}}, "400 °C": {"log10_of_the_rate_per_s": {"ωB97M-V": -7.9, "PBE0-D3(BJ)": -7.9, "r²SCAN-D4": -9.5, "ωB97M(2)": -9.5, "CCSD(T)": -10.3}, "spread_across_methods_in_powers_of_ten": 2.4, "in_ωB97M-V": {"set_by": "the products' parting", "ΔH_kJ_per_mol": 373, "log10_of_the_prefactor_of_exp(−ΔH/RT)_per_s": 21.0}}}, "species": [{"species": "Ti(OEt)4", "name": "tetraethoxotitanium", "formula": "C8H20O4Ti", "spin": "singlet", "starts_relaxed": {"by the learned potential": 48, "by DFT, until clearly higher": 2}, "in_PBE0-D3(BJ)": {"bonds_to_the_centre": [{"ligand": "OEt", "count": 4, "distances_Å": {"Ti–O": 1.797}, "bond_order": 0.96, "relaxed_force_constant_N_per_m": 332, "ligand's_intrinsic_charge_e": -0.38}], "angles_degrees": {"O–Ti–O": [108, 109, 110, 111, 112]}, "centre's_charge_e": {"intrinsic": 1.49, "Bader": 2.32}, "dipole_moment_D": 0.45, "highest_filled_level_eV": -7.48, "orbital_gap_eV": 6.9, "zero_point_energy_kJ_per_mol": 737.7, "entropy_at_298_K_J_per_mol_K": 611, "strongest_harmonic_infrared_bands_[cm⁻¹,km/mol]": [[633, 507], [1165, 606], [1177, 682], [1180, 500], [3010, 320]], "atoms_Å": "Ti 0.000 0.000 0.000; C -1.296 -3.395 -0.333; C -0.127 -2.803 -1.092; O 0.410 -1.695 -0.432; H -0.987 -3.695 0.670; H -1.684 -4.275 -0.851; H -2.104 -2.667 -0.241; H 0.666 -3.551 -1.204; H -0.444 -2.513 -2.102; C -0.270 -1.049 3.322; C -1.507 -0.655 2.542; O -1.194 -0.013 1.341; H 0.328 -0.169 3.566; H 0.350 -1.735 2.740; H -0.547 -1.545 4.255; H -2.110 -1.545 2.324; H -2.131 0.019 3.139; C 0.124 2.941 -2.128; C -0.630 1.680 -2.489; O -0.761 0.816 -1.400; H 1.130 2.700 -1.778; H 0.208 3.597 -2.997; H -0.396 3.483 -1.336; H -1.635 1.932 -2.847; H -0.119 1.157 -3.307; C 1.264 2.766 1.908; C 2.169 1.668 1.393; O 1.510 0.810 0.512; H 0.404 2.343 2.430; H 0.894 3.377 1.083; H 1.805 3.414 2.600; H 3.030 2.101 0.872; H 2.564 1.080 2.231"}}, {"species": "Ti(OEt)3", "name": "triethoxotitanium", "formula": "C6H15O3Ti", "spin": "doublet", "⟨S²⟩_in_ωB97M-V": 0.752, "starts_relaxed": {"by the learned potential": 48, "by DFT, until clearly higher": 3}, "in_PBE0-D3(BJ)": {"bonds_to_the_centre": [{"ligand": "OEt", "count": 3, "distances_Å": {"Ti–O": 1.79}, "bond_order": 0.96, "relaxed_force_constant_N_per_m": 386, "ligand's_intrinsic_charge_e": -0.41}], "angles_degrees": {"O–Ti–O": [119, 120, 121]}, "centre's_charge_e": {"intrinsic": 1.24, "Bader": 1.92}, "centre's_intrinsic_spin_population": 1.07, "dipole_moment_D": 0.53, "highest_filled_level_eV": -5.22, "orbital_gap_eV": 4.33, "zero_point_energy_kJ_per_mol": 551.8, "entropy_at_298_K_J_per_mol_K": 542, "strongest_harmonic_infrared_bands_[cm⁻¹,km/mol]": [[617, 273], [945, 115], [1208, 1668], [3008, 254], [3127, 188]], "atoms_Å": "Ti 0.000 0.000 0.000; C -0.042 2.635 -2.810; C -0.079 2.877 -1.316; O -0.041 1.686 -0.601; H -0.074 3.581 -3.354; H 0.872 2.107 -3.089; H -0.894 2.028 -3.120; H 0.771 3.501 -1.015; H -0.989 3.426 -1.046; C -0.471 -1.660 -3.515; C -0.049 -2.286 -2.203; O -0.004 -1.347 -1.180; H 0.228 -0.874 -3.807; H -1.465 -1.217 -3.425; H -0.499 -2.410 -4.308; H 0.940 -2.747 -2.308; H -0.747 -3.086 -1.926; C -0.022 1.039 3.737; C 0.031 -0.356 3.152; O 0.025 -0.333 1.763; H 0.839 1.625 3.409; H -0.928 1.556 3.416; H -0.016 0.999 4.829; H -0.827 -0.943 3.503; H 0.934 -0.874 3.497"}}, {"species": "OEt", "name": "ethoxyl radical", "formula": "C2H5O", "smiles": "CC[O]", "spin": "doublet", "⟨S²⟩_in_ωB97M-V": 0.754}], "notes_on_the_results": {"doubts": ["ωB97M-V's reaction energy is 30 kJ/mol below CCSD(T)'s 420 (both electronic), so the main value is unsure."]}, "run_times": ["search over shapes, conformers and spins, with the learned potential OrbMol-v2, 3 runs (8 to 33 atoms): 22 to 413 s each on 4 vCPUs (AMD EPYC).", "PBE0-D3(BJ) relaxations and vibrations, in the DFT code (33 atoms): 264 s on 16 vCPUs (AMD EPYC).", "single points in four functionals, with PBE0's charges and bond orders, in the DFT code (33 atoms): 123 s on 16 vCPUs (AMD EPYC).", "PBE0-D3(BJ) relaxations and vibrations, in the DFT code (25 atoms): 821 s on 8 vCPUs (AMD EPYC).", "single points in four functionals, with PBE0's charges and bond orders, in the DFT code (25 atoms): 273 s on 8 vCPUs (AMD EPYC).", "PBE0-D3(BJ) relaxations and vibrations, in the DFT code (8 atoms): 45 s on 4 vCPUs (AMD EPYC).", "single points in four functionals, with PBE0's charges and bond orders, in the DFT code (8 atoms): 31 s on 4 vCPUs (AMD EPYC).", "CCSD(T) in a triple-zeta basis, and MP2 in a quadruple-zeta one, in the DFT code, 2 runs (25 to 33 atoms): 55 to 74 s each on one H200.", "CCSD(T) in a triple-zeta basis, and MP2 in a quadruple-zeta one, in the DFT code (8 atoms): 27 s on 8 vCPUs (AMD EPYC).", "PBE0-D3(BJ) single points of the two unrelaxed fragments, in the DFT code (25 atoms): 25 s on 8 vCPUs (AMD EPYC)."]}